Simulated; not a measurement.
{"formula": "WFe5Si4", "space_group": "P4/mmm", "property": "magnetic ground state among collinear orders", "method": {"name": "r²SCAN", "program": "dft", "known_error": "On metals of V to Ni other than oxides and halides in our tests, it told rightly whether a magnet has a net moment or is an antiferromagnet in 82 of 96, made strong magnets' net moments 14% too large on average, and gave moments to 13 of 22 that have no magnetic order. Its competing phases and elements may have used any of our builds. Put on one zero, their energies agreed within 0.13 meV per atom in nine of ten, but about one magnetic run in fifty ended in another state."}, "notes": ["The moments are spins alone, and a site's is that within a sphere whose radius is about 0.4 of its atom's shortest bond.", "A label such as Fe2 counts that element's sites, in the structure's order.", "The values with spin–orbit coupling rest on a further run, with no atom moved and the spins started along c. All the others leave it out.", "r²SCAN puts the magnetic metals Cr, Fe and Co too low in energy beside many of their compounds, so one that has been made can seem unstable, most of all where that element is among its competing phases.", "Plain r²SCAN's moments in the antiferromagnetic metals that we tested were about right where the measured ones are large, but 1 to 2 μB too high where those are about 2 μB or less. Plain r²SCAN also gives moments, small or large, to many metals that have no magnetic order."], "caution": "Some of these results are doubtful; see the notes after them.", "values": {"magnetic_order": "antiferromagnetic", "kind_of_order_is_decided_in_this_method": true, "net_moment_μB_per_formula_unit": 0.0, "site_moments_μB": {"Fe2": [0.96, -0.96]}, "with_spin_orbit": {"sizes_of_spin_moments_μB": {"Fe": {"from": 0.01, "to": 0.95}}}, "without_it_on_the_same_k_points": {"sizes_of_spin_moments_μB": {"Fe": {"from": 0.01, "to": 0.96}}}, "list_of_orders": [{"order": "spins opposed in all of the Fe2–Fe2 pairs at 2.72 Å and all at 3.61 Å (0.8 μB on Fe)", "energy_meV_per_magnetic_atom": -11.4}, {"order": "the ground state's order (spins opposed in all of the Fe2–Fe2 pairs at 2.72 Å and none at 3.61 Å)", "energy_meV_per_magnetic_atom": -9.4}, {"order": "no moments", "energy_meV_per_magnetic_atom": 0}]}, "structure": {"cell": {"a": 2.728, "c": 14.43}, "sites": [["W", "1a", 0, 0, 0], ["Fe", "1d", 0.5, 0.5, 0.5], ["Fe", "2h", 0.5, 0.5, 0.1236], ["Fe", "2h", 0.5, 0.5, 0.3127], ["Si", "2g", 0, 0, 0.2143], ["Si", "2g", 0, 0, 0.405]], "relaxed_in": "r²SCAN", "starting_structure": "a calculated one from the Alexandria database"}, "ground_state": {"method": "r²SCAN", "program": "dft", "energy_above_hull_meV_per_atom": 79}, "notes_on_the_results": {"notes": ["By their coarse meshes of k-points, the list's energies can be several meV off.", "Spins are opposed in all of the Fe2–Fe2 pairs at 2.73 Å and in none at 3.57 Å. The spins form alternating (110) layers, 1.9 Å apart.", "This is the lowest state found from 21 collinear starts. The list's distances and energies, per magnetic atom, are from rougher runs with fewer k-points, on the structure relaxed from parallel spins. With the two compared states relaxed and with the full k-points, this state lies 16.8 meV per magnetic atom below the state without moments. The order that is lowest in the list ends 3.1 meV per magnetic atom above this one. The atoms that count as magnetic here are 2/5 of the Fe."]}}